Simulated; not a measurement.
{"material": "amorphous SiO₂/largely crystalline HfO₂ with an oxide layer of Ce", "family": "dipole layers between amorphous silica and largely crystalline hafnia", "design": {"dopant": "Ce", "codopant": null, "share": 50}, "added_cations_1e14_per_cm2": {"Ce": 7.26}, "method": "Learned potentials made this structure. NEP89 quenched the two films, and PET-MAD relaxed them, and then, with every mass set to 25 u, melted the middle of the stack at 5000 K, held it at 3200 K for 4.5 ps, cooled it to 1400 K in 9 ps and then to 100 K, and relaxed it. r²SCAN at 500 eV (PAW, Γ point, dipole correction) then relaxed it for up to 12 steps, towards 0.12 eV/Å. Atoms tagged 0 stayed where the potentials put them, and those tagged 2 moved as one body. The undoped stacks' and crystalline oxides' values were calculated beforehand in the DFT code, with the same PAW files. A threshold shift is the vacuum step of a blank, which is the same stack with a layer of HfO₂, less this stack's.", "check_against_measurements": "This method missed its check: for six elements, differences between mean shifts were 0.32 V off, where 0.25 was allowed and predicting no change gives 0.44. That supports a large change's direction, and not its size. The other quantities are unchecked. No measured shift was compared for Ce.", "limits": "There is no silicon channel, gate metal or fixed charge, and the layer was put at the interface by hand. The potentials have no explicit long-range electrostatics. PET-MAD's energies favour large dipoles more than r²SCAN's do, so it probably exaggerates differences between layers. The slab's free faces can set its gap. The melt's height is fixed by an assumed volume for each oxide, which the added thickness mostly repeats.", "note": "This is one small glass. Its step scatters from glass to glass by 0.6 to 1.2 V, depending on the layer, so only the mean of many is a prediction. A state's shares are as the DFT code divides it among the atoms, and another division would give other shares.", "zero_of_the_shifts": "The blank only adds HfO₂ to HfO₂, which should shift nothing, yet its vacuum step lies 0.26 ± 0.05 V from that of the stack with no layer, for an unknown cause. So the zero of these shifts is unsure by about that much, and those from the blank were mostly more negative than the measured ones.", "threshold_shift_of_all_cells_V": {"mean": -0.481, "standard_error": 0.057, "cells": 124, "mean_from_the_stack_with_no_layer": -0.22}, "r2SCAN": {"vacuum_step_hafnia_less_silica_eV": -1.605, "slab_gap_eV": 0.852, "highest_filled_state_shares": {"O": 0.96, "Si": 0.0, "Hf": 0.04, "Ce": 0.0}, "lowest_empty_state_shares": {"O": 0.02, "Si": 0.0, "Hf": 0.0, "Ce": 0.98}, "threshold_shift_V": 0.515, "largest_force_left_eV_per_angstrom": 0.372, "dopants": {"Ce": {"effective_coordination_number": 4.82, "oxygen_bond_angstrom": 2.229, "share_of_its_oxygens_on_Si": 0.62, "share_of_its_oxygens_on_Hf": 0.34}}, "Si_O_Si_bridges": 37, "oxygens_on_one_Si": 22, "O_O_bonds": 0}, "structure_from_the_learned_potentials": {"cell_angstrom": [10.5, 10.5, 30.0], "elements": "O O O Si O O Si Si O O O O O O Si O O Si Si O O O Si O O Si Si Si Si O O O Si Si O O O O O O O O O Si O Si O O O O O O Si Si Si O Si O Si O Si O O Si O Si Si O O O O O O O Hf Hf O O O Hf O O O Hf O Hf Hf O O O O Hf O Hf O O Hf O Hf O Hf O O Hf O Hf O O O O O O Hf O O O O Hf Hf Hf O O O O O Hf O Hf O O O Hf Hf Hf O O Hf O Hf O O O O O O Ce O O Ce Ce Ce O O O O O O Ce Ce O Ce O O Ce O O O O", "tags": "010101000100110001111001111100000010100001110011001100111000000011110011212111122111122221111111211112222122122221112211222111121211211221221121111111111111111111111111", "positions_angstrom": [[1.491, 1.993, 8.989], [1.957, 4.2, 10.256], [9.067, 2.102, 5.483], [5.863, 3.472, 13.585], [9.126, 8.83, 7.641], [9.368, 3.388, 12.335], [10.117, 4.784, 8.365], [3.852, 3.66, 6.652], [1.049, 8.034, 7.708], [6.889, 9.533, 12.121], [8.272, 7.332, 5.64], [5.706, 0.946, 8.21], [7.467, 1.837, 10.211], [2.163, 0.159, 10.86], [5.2, 6.271, 7.267], [8.322, 10.027, 5.446], [3.523, 3.583, 8.212], [0.998, 0.747, 9.924], [3.518, 2.539, 15.628], [0.374, 5.927, 17.773], [0.007, 6.057, 14.719], [2.605, 4.09, 5.74], [10.39, 8.672, 8.643], [10.396, 1.129, 11.1], [7.737, 7.348, 10.601], [3.791, 2.196, 11.966], [6.861, 8.766, 10.673], [7.569, 5.602, 16.971], [1.323, 4.971, 6.114], [8.034, 4.657, 5.837], [4.728, 7.453, 6.261], [4.507, 6.543, 8.714], [7.152, 0.854, 8.961], [3.943, 8.838, 6.557], [2.846, 7.751, 10.486], [4.949, 4.838, 6.562], [0.315, 10.169, 8.979], [9.481, 3.463, 7.661], [6.614, 1.457, 5.764], [8.233, 0.871, 7.742], [0.058, 4.29, 5.375], [7.408, 9.853, 9.597], [2.827, 3.943, 15.773], [4.035, 7.944, 9.413], [1.112, 4.947, 7.742], [1.286, 8.006, 6.095], [4.981, 3.262, 12.278], [8.794, 8.428, 14.343], [4.82, 10.1, 6.13], [6.773, 6.34, 7.528], [6.503, 4.939, 13.676], [10.169, 7.773, 9.968], [9.26, 3.594, 6.044], [5.319, 1.043, 6.62], [2.694, 3.014, 9.439], [9.519, 6.135, 12.174], [9.744, 7.414, 15.137], [9.29, 6.03, 7.725], [9.034, 8.709, 6.016], [0.013, 8.662, 5.367], [8.076, 6.075, 6.644], [2.578, 8.879, 5.706], [1.52, 6.485, 5.617], [8.101, 0.973, 6.119], [4.053, 0.785, 12.748], [2.538, 7.683, 12.103], [9.224, 6.642, 10.673], [9.803, 5.158, 9.939], [3.565, 8.89, 8.136], [4.25, 2.17, 6.224], [3.773, 2.23, 10.354], [5.996, 5.902, 16.862], [6.857, 5.545, 23.927], [0.053, 3.582, 14.894], [4.145, 5.782, 24.027], [2.974, 0.066, 17.438], [2.112, 6.146, 12.445], [4.224, 1.855, 16.984], [2.312, 2.652, 12.54], [4.262, 1.879, 24.066], [8.169, 0.43, 24.069], [9.745, 3.5, 19.643], [7.575, 4.2, 20.897], [0.664, 2.013, 19.042], [4.924, 3.69, 20.685], [6.927, 7.472, 23.24], [1.363, 3.738, 22.458], [5.224, 7.495, 24.46], [10.443, 3.662, 24.046], [9.073, 9.012, 18.087], [4.412, 7.38, 19.651], [0.3, 7.852, 17.986], [4.114, 10.028, 19.113], [0.206, 1.745, 15.796], [8.162, 1.626, 21.768], [2.306, 7.054, 20.991], [9.52, 9.252, 23.862], [10.115, 7.588, 20.013], [2.713, 8.899, 20.178], [2.685, 1.882, 19.176], [3.726, 5.45, 20.371], [7.986, 8.23, 24.633], [8.272, 6.355, 22.096], [9.135, 5.282, 23.62], [5.652, 2.129, 22.633], [4.425, 2.872, 18.966], [2.676, 2.289, 22.984], [4.856, 5.569, 22.212], [6.515, 2.427, 18.563], [2.291, 5.195, 23.464], [2.94, 0.171, 24.226], [8.444, 9.186, 22.151], [6.347, 4.051, 22.478], [6.438, 0.27, 15.374], [3.348, 9.723, 21.924], [2.174, 4.292, 20.749], [10.218, 6.942, 24.106], [4.135, 9.109, 23.696], [8.109, 2.408, 19.912], [1.134, 4.91, 16.22], [4.592, 3.829, 24.541], [5.453, 0.19, 24.186], [7.98, 3.469, 23.525], [6.981, 10.394, 20.302], [8.806, 1.245, 16.379], [8.942, 5.815, 20.24], [3.871, 4.674, 18.53], [9.347, 1.974, 23.403], [7.522, 7.764, 20.034], [0.168, 0.524, 24.014], [2.082, 8.705, 18.233], [5.877, 8.79, 19.587], [6.789, 0.289, 22.56], [8.884, 9.379, 20.078], [8.47, 6.743, 16.134], [2.838, 7.522, 23.922], [1.649, 0.393, 22.493], [1.352, 8.684, 12.607], [1.255, 7.0, 22.715], [5.76, 8.943, 22.293], [0.352, 1.996, 21.886], [10.454, 5.324, 21.973], [0.797, 8.968, 22.829], [9.426, 0.894, 19.444], [7.228, 2.534, 13.749], [6.903, 2.124, 16.304], [8.089, 5.558, 18.483], [0.999, 0.63, 17.441], [8.51, 1.418, 12.066], [8.644, 4.686, 13.909], [4.354, 7.308, 16.672], [3.857, 8.162, 12.934], [5.326, 8.474, 10.23], [3.709, 9.433, 16.028], [5.983, 8.131, 15.06], [1.238, 10.255, 20.509], [7.882, 4.197, 16.151], [5.224, 9.529, 13.761], [0.956, 4.486, 12.043], [2.392, 1.394, 15.255], [1.588, 0.262, 12.918], [4.95, 2.865, 14.832], [10.312, 0.881, 13.932], [7.747, 9.172, 16.188], [6.195, 8.766, 17.661], [2.606, 6.472, 16.229], [0.161, 8.343, 16.058], [0.662, 3.137, 17.338]]}, "structure_after_r2SCAN": {"cell_angstrom": [10.5, 10.5, 30.0], "elements": "O O O Si O O Si Si O O O O O O Si O O Si Si O O O Si O O Si Si Si Si O O O Si Si O O O O O O O O O Si O Si O O O O O O Si Si Si O Si O Si O Si O O Si O Si Si O O O O O O O Hf Hf O O O Hf O O O Hf O Hf Hf O O O O Hf O Hf O O Hf O Hf O Hf O O Hf O Hf O O O O O O Hf O O O O Hf Hf Hf O O O O O Hf O Hf O O O Hf Hf Hf O O Hf O Hf O O O O O O Ce O O Ce Ce Ce O O O O O O Ce Ce O Ce O O Ce O O O O", "tags": "010101000100110001111001111100000010100001110011001100111000000011110011212111122111122221111111211112222122122221112211222111121211211221221121111111111111111111111111", "positions_angstrom": [[1.491, 1.993, 8.989], [1.962, 4.207, 10.264], [9.067, 2.102, 5.483], [5.896, 3.842, 13.33], [9.126, 8.83, 7.641], [9.439, 3.477, 12.317], [10.117, 4.784, 8.365], [3.852, 3.66, 6.652], [1.049, 8.034, 7.708], [6.903, 9.541, 12.033], [8.272, 7.332, 5.64], [5.706, 0.946, 8.21], [7.489, 1.782, 10.255], [2.162, 0.214, 10.913], [5.2, 6.271, 7.267], [8.322, 10.027, 5.446], [3.523, 3.583, 8.212], [0.996, 0.764, 9.942], [3.56, 3.006, 15.418], [0.309, 6.204, 17.793], [0.031, 6.31, 14.58], [2.605, 4.09, 5.74], [10.39, 8.672, 8.643], [10.388, 1.208, 11.07], [7.707, 7.332, 10.522], [3.857, 2.335, 11.917], [6.838, 8.752, 10.607], [7.625, 6.034, 16.803], [1.323, 4.971, 6.114], [8.034, 4.657, 5.837], [4.728, 7.453, 6.261], [4.507, 6.543, 8.714], [7.152, 0.854, 8.961], [3.943, 8.838, 6.557], [2.774, 7.774, 10.431], [4.949, 4.838, 6.562], [0.333, 10.156, 9.023], [9.481, 3.463, 7.661], [6.614, 1.457, 5.764], [8.233, 0.871, 7.742], [0.058, 4.29, 5.375], [7.344, 9.814, 9.504], [2.836, 4.394, 15.557], [4.01, 7.937, 9.403], [1.112, 4.947, 7.742], [1.286, 8.006, 6.095], [5.052, 3.442, 12.044], [8.86, 8.731, 14.072], [4.82, 10.1, 6.13], [6.773, 6.34, 7.528], [6.524, 5.309, 13.37], [10.166, 7.764, 9.952], [9.26, 3.594, 6.044], [5.319, 1.043, 6.62], [2.679, 3.026, 9.424], [9.498, 6.212, 12.133], [9.822, 7.736, 14.869], [9.29, 6.03, 7.725], [9.034, 8.709, 6.016], [0.013, 8.662, 5.367], [8.076, 6.075, 6.644], [2.578, 8.879, 5.706], [1.52, 6.485, 5.617], [8.101, 0.973, 6.119], [4.155, 0.974, 12.742], [2.362, 7.8, 12.02], [9.197, 6.644, 10.605], [9.78, 5.158, 9.934], [3.565, 8.89, 8.136], [4.25, 2.17, 6.224], [3.748, 2.218, 10.325], [6.09, 6.48, 16.785], [7.143, 6.108, 23.586], [0.091, 3.883, 14.729], [4.431, 6.346, 23.686], [3.046, 0.559, 17.097], [2.127, 6.254, 12.46], [4.368, 2.344, 16.729], [2.433, 2.824, 12.567], [4.547, 2.443, 23.726], [8.455, 0.994, 23.728], [9.896, 3.92, 19.428], [7.827, 4.654, 20.547], [0.807, 2.371, 18.981], [5.165, 4.244, 20.353], [7.212, 8.036, 22.9], [1.649, 4.302, 22.117], [5.509, 8.058, 24.119], [10.728, 4.226, 23.705], [9.315, 9.389, 17.706], [4.583, 8.022, 19.251], [0.5, 8.182, 17.67], [4.159, 10.648, 18.79], [0.227, 2.077, 15.701], [8.476, 2.175, 21.475], [2.539, 7.6, 20.638], [9.805, 9.816, 23.521], [10.318, 8.09, 19.693], [2.832, 9.454, 19.845], [2.813, 2.489, 18.896], [3.998, 6.056, 20.062], [8.271, 8.794, 24.293], [8.558, 6.918, 21.755], [9.421, 5.845, 23.28], [5.938, 2.692, 22.293], [4.544, 3.44, 18.69], [2.961, 2.852, 22.644], [5.141, 6.133, 21.871], [6.593, 2.901, 18.218], [2.577, 5.758, 23.123], [3.226, 0.735, 23.885], [8.73, 9.749, 21.811], [6.633, 4.614, 22.138], [6.61, 0.581, 14.892], [3.608, 10.25, 21.554], [2.46, 4.9, 20.428], [10.504, 7.505, 23.766], [4.42, 9.672, 23.355], [8.166, 2.742, 19.601], [1.11, 5.242, 16.159], [4.878, 4.393, 24.2], [5.739, 0.753, 23.846], [8.266, 4.033, 23.184], [7.045, 11.244, 20.046], [8.799, 1.63, 16.181], [9.38, 5.93, 19.862], [4.072, 5.278, 18.22], [9.632, 2.537, 23.063], [7.553, 8.565, 19.669], [0.453, 1.088, 23.673], [2.228, 9.164, 17.927], [5.946, 9.616, 19.386], [7.075, 0.853, 22.22], [9.087, 9.737, 19.723], [8.558, 7.108, 15.919], [3.124, 8.086, 23.581], [1.934, 0.956, 22.152], [1.064, 8.714, 12.42], [1.54, 7.563, 22.374], [6.045, 9.507, 21.952], [0.661, 2.551, 21.474], [10.75, 5.839, 21.634], [1.082, 9.532, 22.489], [9.521, 1.298, 19.141], [7.247, 2.92, 13.607], [6.846, 2.417, 16.033], [8.181, 6.041, 18.299], [1.077, 1.012, 17.28], [8.594, 1.537, 12.112], [8.666, 4.951, 13.806], [4.32, 7.729, 16.68], [3.487, 8.595, 12.901], [5.27, 8.45, 10.287], [3.748, 9.825, 15.74], [5.973, 8.415, 15.028], [1.457, 10.913, 20.148], [7.811, 4.597, 15.997], [5.257, 9.68, 13.59], [1.039, 4.505, 12.095], [2.479, 1.797, 15.191], [1.718, 0.169, 12.983], [4.958, 3.33, 14.588], [10.476, 1.064, 13.896], [7.831, 9.51, 15.973], [6.319, 9.664, 17.453], [2.476, 6.888, 16.375], [0.337, 8.628, 15.722], [0.701, 3.498, 17.175]]}, "run_times": ["melt and quench of 2 cells with the learned potential PET-MAD, 64 runs (168 atoms): 2,114 to 5,692 s each on 4 vCPUs (AMD EPYC, Intel Xeon).", "r²SCAN relaxation, 128 runs (168 atoms): 595 to 18,327 s each on 16 vCPUs (AMD EPYC, Intel Xeon).", "HSE06 single point, 4 runs (168 atoms): 548 to 1,435 s each on 16 vCPUs (AMD EPYC, Intel Xeon)."]}